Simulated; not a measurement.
{"material": "amorphous SiO₂/largely crystalline HfO₂ with an oxide layer of 75% Ti and 25% Yb", "family": "dipole layers between amorphous silica and largely crystalline hafnia", "design": {"dopant": "Ti", "codopant": "Yb", "share": 25}, "added_cations_1e14_per_cm2": {"Ti": 5.44, "Yb": 1.81}, "method": "Learned potentials made this structure. NEP89 quenched the two films, and PET-MAD relaxed them, and then, with every mass set to 25 u, melted the middle of the stack at 5000 K, held it at 3200 K for 4.5 ps, cooled it to 1400 K in 9 ps and then to 100 K, and relaxed it. r²SCAN in VASP at 420 eV (PAW, Γ point, dipole correction) then relaxed it for up to 12 steps, towards 0.12 eV/Å. Atoms tagged 0 stayed where the potentials put them, and those tagged 2 moved as one body. A threshold shift is the vacuum step of a blank, which is the same stack with a layer of HfO₂, less this stack's. The learned potential is poor for open 4f shells, so it melted Lu in place of Yb, and only the DFT relaxation tells the two apart. There Yb is trivalent, with its 4f electrons held in the core, so their levels are left out of the gap. Our DFT code has no PAW file of Eu, Gd or Yb with 4f in the core, so VASP calculated these cells. The undoped ones are our DFT code's.", "check_against_measurements": "This method missed its check: for six elements, differences between mean shifts were 0.32 V off, where 0.25 was allowed and predicting no change gives 0.44. That supports a large change's direction, and not its size. The other quantities are unchecked. Measured with Ti alone, in other stacks: about +0.25 V for 1 nm of its oxide (Maeng et al., Applied Physics Letters 96, 082905, 2010). No measured shift was compared for Yb.", "limits": "There is no silicon channel, gate metal or fixed charge, and the layer was put at the interface by hand. The potentials have no explicit long-range electrostatics. PET-MAD's energies favour large dipoles more than r²SCAN's do, so it probably exaggerates differences between layers. The slab's free faces can set its gap. The melt's height is fixed by an assumed volume for each oxide, which the added thickness mostly repeats.", "note": "This is one small glass. Its step scatters from glass to glass by 0.6 to 1.2 V, depending on the layer, so only the mean of many is a prediction. A state's shares are of its weight inside VASP's PAW spheres, and another division would give other shares.", "zero_of_the_shifts": "The blank only adds HfO₂ to HfO₂, which should shift nothing, yet its vacuum step lies 0.26 ± 0.05 V from that of the stack with no layer, for an unknown cause. So the zero of these shifts is unsure by about that much, and those from the blank were mostly more negative than the measured ones. This layer's mean shift is negative from the blank and positive from the stack with no layer, so the calculation doesn't show which way it moves a threshold.", "threshold_shift_of_all_cells_V": {"mean": -0.087, "standard_error": 0.07, "cells": 126, "mean_from_the_stack_with_no_layer": 0.182}, "r2SCAN": {"vacuum_step_hafnia_less_silica_eV": -2.751, "slab_gap_eV": 2.615, "highest_filled_state_shares": {"Si": 0.01, "O": 0.9, "Hf": 0.01, "Ti": 0.01, "Yb": 0.07}, "lowest_empty_state_shares": {"Si": 0.0, "O": 0.07, "Hf": 0.06, "Ti": 0.86, "Yb": 0.01}, "threshold_shift_V": 1.278, "largest_force_left_eV_per_angstrom": 0.256, "dopants": {"Ti": {"effective_coordination_number": 4.14, "oxygen_bond_angstrom": 1.85, "share_of_its_oxygens_on_Si": 0.25, "share_of_its_oxygens_on_Hf": 0.62}, "Yb": {"effective_coordination_number": 5.01, "oxygen_bond_angstrom": 2.165, "share_of_its_oxygens_on_Si": 0.42, "share_of_its_oxygens_on_Hf": 0.42}}, "Si_O_Si_bridges": 42, "oxygens_on_one_Si": 12, "O_O_bonds": 0}, "structure_from_the_learned_potentials": {"cell_angstrom": [10.5, 10.5, 29.0], "elements": "Si Si O O O O O Si O O Si O O O Si O O O Si O O Si Si O O O O Si O O O O Si O Si O Si O Si O O O O O Si O Si Si Si O O Si Si O O O O O O Si O O O O O Si O Si Si O Si O O O O Hf O Hf Hf Hf O O O O O O Hf Hf Hf O O O Hf Hf Hf O O O O O Hf O O O O Hf Hf O O Hf O Hf O O O Hf Hf O O O Hf Hf O O Hf O Hf Hf O Hf O Hf O O O O O O O O O O O O O Ti O O O Ti Ti O Ti O O O Ti Yb Yb O O O O Ti O O O", "tags": "00011101010000001100100100011011000111101101111110000000010110110001011022212212211211211212211211212222111122221212121212111122212211111111222211111111111111111111111", "positions_angstrom": [[7.484, 8.54, 6.372], [7.099, 0.85, 6.36], [1.597, 6.34, 6.029], [6.27, 2.559, 11.388], [7.771, 4.729, 12.223], [8.126, 0.724, 11.536], [4.735, 9.194, 9.038], [2.731, 8.461, 12.044], [6.748, 2.186, 5.494], [0.211, 0.743, 11.193], [2.865, 2.581, 6.497], [6.34, 3.605, 7.604], [8.898, 7.745, 6.418], [1.711, 3.65, 6.06], [1.023, 4.974, 6.671], [5.766, 0.5, 7.26], [1.388, 7.68, 12.533], [7.966, 9.962, 13.887], [5.43, 6.338, 6.135], [4.28, 2.982, 5.856], [9.788, 3.113, 11.518], [6.027, 9.98, 8.51], [9.657, 0.68, 8.19], [9.573, 5.054, 9.949], [5.428, 6.012, 7.75], [2.886, 7.628, 7.986], [1.308, 4.886, 8.273], [4.362, 6.436, 13.868], [1.374, 6.035, 10.608], [9.919, 5.189, 6.479], [6.521, 0.42, 9.696], [1.944, 5.047, 13.061], [6.574, 5.019, 8.387], [10.076, 2.051, 8.985], [5.82, 3.424, 6.063], [1.629, 2.899, 10.338], [6.57, 0.966, 11.21], [3.521, 2.045, 12.993], [8.921, 8.781, 13.421], [6.456, 7.503, 5.706], [3.569, 1.197, 10.457], [10.028, 5.681, 12.443], [7.07, 8.876, 7.92], [3.87, 7.526, 12.761], [9.209, 4.624, 11.469], [6.422, 4.977, 9.976], [1.114, 6.1, 12.227], [3.819, 0.788, 12.055], [9.369, 10.326, 10.986], [3.097, 2.569, 8.096], [2.08, 8.963, 5.9], [1.762, 10.338, 6.73], [2.645, 7.499, 6.382], [8.332, 1.097, 7.38], [2.472, 10.2, 8.174], [7.482, 9.965, 5.56], [10.321, 6.966, 8.43], [2.696, 8.564, 10.416], [4.007, 6.961, 5.692], [0.437, 5.752, 9.35], [10.273, 1.096, 14.819], [2.395, 1.121, 5.976], [9.348, 10.076, 9.362], [4.082, 3.77, 10.364], [0.201, 0.15, 7.06], [9.241, 6.435, 7.308], [7.943, 5.784, 8.0], [0.188, 2.218, 10.503], [3.154, 8.936, 8.908], [9.375, 8.966, 11.843], [3.112, 2.605, 9.745], [5.884, 4.93, 5.408], [5.736, 4.224, 21.576], [5.738, 7.725, 21.569], [8.263, 0.731, 21.77], [0.603, 7.827, 19.438], [8.26, 7.729, 21.767], [4.479, 0.724, 23.153], [5.589, 0.768, 19.316], [9.729, 4.227, 23.165], [3.009, 7.721, 21.76], [2.04, 7.585, 18.014], [6.583, 4.418, 14.759], [0.489, 0.737, 21.572], [1.688, 0.817, 17.842], [1.312, 5.998, 20.003], [4.481, 4.222, 23.159], [8.181, 5.448, 14.143], [2.981, 9.543, 17.846], [5.769, 2.476, 23.533], [2.316, 4.361, 18.033], [0.485, 4.225, 21.582], [9.729, 7.728, 23.154], [8.154, 5.842, 18.092], [0.762, 4.163, 19.435], [3.33, 2.47, 23.588], [1.78, 9.523, 19.798], [7.722, 6.337, 16.187], [0.521, 9.479, 23.516], [4.29, 0.628, 17.643], [1.898, 9.475, 22.049], [0.487, 7.723, 21.572], [3.013, 0.728, 21.763], [3.33, 9.472, 23.574], [4.308, 6.072, 19.486], [0.501, 0.748, 19.488], [5.554, 4.35, 19.38], [7.04, 9.27, 16.423], [8.58, 5.983, 23.587], [9.733, 0.729, 23.157], [5.74, 0.735, 21.574], [1.893, 2.475, 22.062], [6.892, 7.574, 18.186], [5.769, 9.476, 23.521], [2.915, 10.0, 12.521], [7.145, 5.977, 22.059], [3.045, 2.392, 17.5], [8.261, 4.228, 21.779], [4.389, 9.49, 19.51], [3.331, 5.978, 23.585], [5.386, 7.78, 19.514], [7.148, 9.479, 22.057], [1.753, 2.428, 19.928], [9.719, 4.666, 18.351], [8.232, 9.218, 18.289], [9.605, 4.218, 14.81], [4.478, 7.722, 23.149], [1.893, 5.972, 22.061], [8.582, 9.478, 23.585], [3.388, 6.062, 17.319], [0.52, 5.979, 23.533], [7.145, 2.479, 22.064], [9.22, 2.268, 16.896], [6.892, 9.452, 19.914], [4.534, 7.878, 17.305], [4.16, 3.072, 15.985], [7.035, 5.785, 19.89], [9.754, 9.649, 19.569], [9.426, 7.414, 18.437], [10.299, 8.83, 14.355], [8.581, 2.477, 23.593], [5.769, 5.976, 23.525], [0.521, 2.474, 23.536], [3.01, 4.224, 21.776], [6.857, 2.509, 19.943], [6.284, 7.668, 16.249], [5.123, 5.046, 17.409], [3.46, 5.926, 15.218], [9.62, 9.906, 16.863], [5.97, 3.582, 16.171], [10.376, 2.778, 15.556], [4.476, 2.652, 19.044], [5.551, 4.188, 11.358], [9.699, 2.324, 19.535], [8.271, 7.34, 13.665], [1.646, 2.933, 15.841], [0.437, 9.962, 15.549], [8.027, 0.546, 15.598], [3.063, 3.69, 14.14], [5.392, 0.274, 12.091], [4.738, 5.062, 12.994], [6.591, 1.978, 15.988], [2.117, 9.508, 16.025], [8.231, 2.437, 18.455], [7.16, 3.935, 17.89], [7.416, 0.74, 18.228], [5.587, 7.2, 14.645]]}, "structure_after_r2SCAN": {"cell_angstrom": [10.5, 10.5, 29.0], "elements": "Si Si O O O O O Si O O Si O O O Si O O O Si O O Si Si O O O O Si O O O O Si O Si O Si O Si O O O O O Si O Si Si Si O O Si Si O O O O O O Si O O O O O Si O Si Si O Si O O O O Hf O Hf Hf Hf O O O O O O Hf Hf Hf O O O Hf Hf Hf O O O O O Hf O O O O Hf Hf O O Hf O Hf O O O Hf Hf O O O Hf Hf O O Hf O Hf Hf O Hf O Hf O O O O O O O O O O O O O Ti O O O Ti Ti O Ti O O O Ti Yb Yb O O O O Ti O O O", "tags": "00011101010000001100100100011011000111101101111110000000010110110001011022212212211211211212211211212222111122221212121212111122212211111111222211111111111111111111111", "positions_angstrom": [[7.484, 8.54, 6.372], [7.099, 0.85, 6.36], [1.597, 6.34, 6.029], [6.416, 2.529, 11.396], [7.883, 4.76, 12.175], [8.217, 0.637, 11.476], [4.735, 9.194, 9.038], [2.847, 8.446, 12.034], [6.748, 2.186, 5.494], [0.311, 0.72, 11.139], [2.865, 2.581, 6.497], [6.34, 3.605, 7.604], [8.898, 7.745, 6.418], [1.711, 3.65, 6.06], [1.023, 4.974, 6.671], [5.766, 0.5, 7.26], [1.578, 7.579, 12.572], [8.322, 10.047, 13.789], [5.43, 6.338, 6.135], [4.28, 2.982, 5.856], [9.867, 3.083, 11.515], [6.027, 9.98, 8.51], [9.657, 0.68, 8.19], [9.628, 5.031, 9.918], [5.428, 6.012, 7.75], [2.886, 7.628, 7.986], [1.308, 4.886, 8.273], [4.633, 6.506, 13.777], [1.437, 6.02, 10.585], [9.919, 5.189, 6.479], [6.545, 0.426, 9.676], [2.066, 4.952, 13.03], [6.574, 5.019, 8.387], [10.076, 2.051, 8.985], [5.82, 3.424, 6.063], [1.692, 2.888, 10.325], [6.663, 0.931, 11.192], [3.668, 2.031, 12.978], [9.231, 8.824, 13.352], [6.456, 7.503, 5.706], [3.616, 1.161, 10.453], [10.151, 5.63, 12.421], [7.07, 8.876, 7.92], [4.075, 7.567, 12.684], [9.301, 4.59, 11.423], [6.48, 4.989, 9.979], [1.255, 6.028, 12.206], [3.914, 0.758, 12.039], [9.485, 10.286, 10.927], [3.097, 2.569, 8.096], [2.08, 8.963, 5.9], [1.762, 10.338, 6.73], [2.645, 7.499, 6.382], [8.332, 1.097, 7.38], [2.472, 10.2, 8.174], [7.482, 9.965, 5.56], [10.321, 6.966, 8.43], [2.711, 8.568, 10.42], [4.007, 6.961, 5.692], [0.472, 5.768, 9.336], [10.673, 1.168, 14.606], [2.395, 1.121, 5.976], [9.402, 10.032, 9.32], [4.175, 3.711, 10.354], [0.201, 0.15, 7.06], [9.241, 6.435, 7.308], [7.943, 5.784, 8.0], [0.255, 2.203, 10.474], [3.154, 8.936, 8.908], [9.611, 8.917, 11.757], [3.171, 2.573, 9.734], [5.884, 4.93, 5.408], [6.224, 4.299, 21.333], [6.226, 7.8, 21.326], [8.752, 0.806, 21.527], [1.068, 7.908, 19.219], [8.749, 7.804, 21.524], [4.968, 0.799, 22.91], [6.062, 0.841, 19.086], [10.217, 4.302, 22.922], [3.498, 7.796, 21.517], [2.511, 7.682, 17.828], [6.864, 4.519, 14.594], [0.977, 0.812, 21.329], [2.154, 0.872, 17.646], [1.768, 6.076, 19.777], [4.969, 4.297, 22.916], [8.494, 5.508, 14.015], [3.435, 9.635, 17.628], [6.257, 2.551, 23.29], [2.794, 4.451, 17.874], [0.973, 4.3, 21.339], [10.218, 7.803, 22.911], [8.623, 5.907, 17.899], [1.227, 4.242, 19.213], [3.818, 2.545, 23.345], [2.246, 9.603, 19.589], [8.112, 6.359, 16.022], [1.009, 9.554, 23.273], [4.744, 0.717, 17.457], [2.386, 9.55, 21.806], [0.975, 7.798, 21.328], [3.502, 0.803, 21.52], [3.819, 9.547, 23.331], [4.788, 6.16, 19.32], [0.954, 0.815, 19.26], [6.02, 4.446, 19.174], [7.522, 9.327, 16.268], [9.068, 6.058, 23.344], [10.221, 0.804, 22.914], [6.228, 0.81, 21.331], [2.382, 2.55, 21.819], [7.373, 7.631, 17.994], [6.257, 9.551, 23.278], [2.998, 9.985, 12.538], [7.634, 6.052, 21.815], [3.483, 2.463, 17.37], [8.749, 4.303, 21.536], [4.871, 9.582, 19.297], [3.819, 6.052, 23.342], [5.856, 7.873, 19.284], [7.636, 9.554, 21.814], [2.234, 2.5, 19.68], [10.188, 4.739, 18.142], [8.715, 9.264, 18.094], [9.885, 4.288, 14.757], [4.966, 7.797, 22.905], [2.381, 6.047, 21.818], [9.07, 9.553, 23.342], [3.813, 6.145, 17.187], [1.008, 6.054, 23.29], [7.633, 2.554, 21.821], [9.695, 2.302, 16.724], [7.368, 9.516, 19.693], [5.002, 7.948, 17.156], [4.553, 3.136, 15.852], [7.524, 5.848, 19.681], [10.237, 9.708, 19.364], [9.896, 7.484, 18.22], [10.637, 8.879, 14.246], [9.07, 2.552, 23.349], [6.257, 6.051, 23.282], [1.009, 2.549, 23.293], [3.498, 4.299, 21.533], [7.336, 2.574, 19.734], [6.724, 7.729, 16.065], [5.559, 5.14, 17.244], [3.757, 6.006, 15.132], [10.098, 10.02, 16.71], [6.36, 3.666, 16.027], [10.786, 2.854, 15.359], [4.972, 2.733, 18.852], [5.653, 4.149, 11.334], [10.184, 2.4, 19.333], [8.543, 7.416, 13.652], [2.038, 3.018, 15.767], [0.875, 10.052, 15.346], [8.465, 0.635, 15.479], [3.364, 3.731, 14.057], [5.483, 0.24, 12.077], [4.911, 5.097, 12.935], [7.042, 2.07, 15.844], [2.565, 9.571, 15.836], [8.689, 2.517, 18.265], [7.612, 4.026, 17.705], [7.888, 0.8, 18.024], [5.897, 7.253, 14.505]]}, "run_times": ["melt and quench of 2 cells with the learned potential PET-MAD, 64 runs (167 atoms): 2,597 to 5,814 s each on 4 vCPUs (AMD EPYC, Intel Xeon).", "r²SCAN relaxation in VASP, 128 runs (167 atoms): 1,083 to 16,173 s each on 16 vCPUs (AMD EPYC, Intel Xeon).", "HSE06 single point in VASP, 4 runs (167 atoms): 1,856 to 2,210 s each on 16 vCPUs (AMD EPYC, Intel Xeon)."]}